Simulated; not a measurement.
{"formula": "LaPt2", "space_group": "Fd-3m", "property": "relaxed structure and ground state", "method": {"name": "revPBE+D3", "program": "dft", "in_general": "The crystal is relaxed with density functional theory in a plane-wave PAW code, using revPBE+D3, with spin. That is revPBE, a GGA functional, with the D3(BJ) correction for dispersion forces. DFT starts from a learned potential's guess (PET-MAD or PET-OMat) where that lies near the starting structure, and from the starting structure too where the guess goes far. A few collinear magnetic orders are tried wherever a moment survives, and the relaxation keeps the starting symmetry unless such an order lowers it. All this is at 0 K, for perfectly ordered crystals, without zero-point energy, spin–orbit coupling or a Hubbard U."}, "structure": {"origin_choice": 2, "cell": {"a": 7.731}, "sites": [["La", "8a", 0.125, 0.125, 0.125], ["Pt", "16d", 0.5, 0.5, 0.5]], "relaxed_in": "revPBE+D3", "starting_structure": "a measured one from the Crystallography Open Database", "before_relaxation": {"space_group": "Fd-3m", "origin_choice": 2, "cell": {"a": 7.781}, "sites": [["La", "8a", 0.125, 0.125, 0.125], ["Pt", "16d", 0.5, 0.5, 0.5]]}}, "values": {"volume_Å3_per_atom": 19.25, "density_g_per_cm3": 15.21, "formation_energy_eV_per_atom": -1.029, "band_gap_eV": 0.0, "magnetic_order": "none"}, "measured": ["Measured at an unlisted temperature: a = 7.781 Å (Erdmann and Keller, Journal of Solid State Chemistry 7, 40, 1973; COD 1523578). The relaxed volume is 1.9% smaller."], "notes_on_the_results": {"notes": ["Relaxed LaPt₂: space group Fd-3m, 6 atoms in the primitive cell, 19.25 Å³ per atom, 15.21 g/cm³", "Neighbours: La has 12 Pt at 3.21 Å and 4 La at 3.35 Å. Pt has 6 Pt at 2.73 Å and 6 La at 3.21 Å [icosahedron].", "Formation energy: −1.029 eV per atom, from double hcp La (space group P6_3/mmc) and fcc Pt (space group Fm-3m).", "Magnetism: no moments. No lower state came from starting with parallel spins.", "Band gap (revPBE+D3): none, so it is a metal. The density of states at the Fermi level, averaged over about 0.1 eV, is 0.32 per eV per atom."]}, "run_times": {"this_calculation": ["revPBE+D3 single point, 5 runs (6 atoms): from 3 s (7×7×7 k-mesh, spin-polarised, light settings) to 5 s (9×9×9 k-mesh) on 4 vCPUs (AMD EPYC), summing to 21 s.", "revPBE+D3 relaxation (6 atoms, 7×7×7 k-mesh, 5 steps): 5 s on 4 vCPUs (AMD EPYC).", "revPBE+D3 single point with band energies (6 atoms, 7×7×7 k-mesh, bands at 72 k-points): 4 s on 4 vCPUs (AMD EPYC).", "s-dftd3, D3 dispersion energies at several volumes (6 atoms): 1 s on 4 vCPUs (AMD EPYC).", "Together these used 2.1 vCPU-minutes."]}}